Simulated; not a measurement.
{"material": "amorphous SiO₂/largely crystalline HfO₂ with an oxide layer of 75% Zr and 25% Na", "family": "dipole layers between amorphous silica and largely crystalline hafnia", "design": {"dopant": "Zr", "codopant": "Na", "share": 25}, "added_cations_1e14_per_cm2": {"Na": 1.81, "Zr": 5.44}, "method": "Learned potentials made this structure. NEP89 quenched the two films, and PET-MAD relaxed them, and then, with every mass set to 25 u, melted the middle of the stack at 5000 K, held it at 3200 K for 4.5 ps, cooled it to 1400 K in 9 ps and then to 100 K, and relaxed it. r²SCAN at 500 eV (PAW, Γ point, dipole correction) then relaxed it for up to 12 steps, towards 0.12 eV/Å. Atoms tagged 0 stayed where the potentials put them, and those tagged 2 moved as one body. The undoped stacks' and crystalline oxides' values were calculated beforehand in the DFT code, with the same PAW files. A threshold shift is the vacuum step of a blank, which is the same stack with a layer of HfO₂, less this stack's.", "check_against_measurements": "This method missed its check: for six elements, differences between mean shifts were 0.32 V off, where 0.25 was allowed and predicting no change gives 0.44. That supports a large change's direction, and not its size. The other quantities are unchecked. No measured shift was compared for Na. No measured shift was compared for Zr.", "limits": "There is no silicon channel, gate metal or fixed charge, and the layer was put at the interface by hand. The potentials have no explicit long-range electrostatics. PET-MAD's energies favour large dipoles more than r²SCAN's do, so it probably exaggerates differences between layers. The slab's free faces can set its gap. The melt's height is fixed by an assumed volume for each oxide, which the added thickness mostly repeats.", "note": "This is one small glass. Its step scatters from glass to glass by 0.6 to 1.2 V, depending on the layer, so only the mean of many is a prediction. A state's shares are as the DFT code divides it among the atoms, and another division would give other shares.", "zero_of_the_shifts": "The blank only adds HfO₂ to HfO₂, which should shift nothing, yet its vacuum step lies 0.26 ± 0.05 V from that of the stack with no layer, for an unknown cause. So the zero of these shifts is unsure by about that much, and those from the blank were mostly more negative than the measured ones.", "threshold_shift_of_all_cells_V": {"mean": -0.462, "standard_error": 0.076, "cells": 128, "mean_from_the_stack_with_no_layer": -0.198}, "r2SCAN": {"vacuum_step_hafnia_less_silica_eV": 0.046, "slab_gap_eV": 4.008, "highest_filled_state_shares": {"Si": 0.0, "O": 0.95, "Hf": 0.04, "Zr": 0.0, "Na": 0.0}, "lowest_empty_state_shares": {"Si": 0.37, "O": 0.61, "Hf": 0.0, "Zr": 0.0, "Na": 0.01}, "threshold_shift_V": -0.667, "largest_force_left_eV_per_angstrom": 0.091, "dopants": {"Na": {"effective_coordination_number": 4.44, "oxygen_bond_angstrom": 2.47, "share_of_its_oxygens_on_Si": 0.67, "share_of_its_oxygens_on_Hf": 0.44}, "Zr": {"effective_coordination_number": 5.06, "oxygen_bond_angstrom": 2.063, "share_of_its_oxygens_on_Si": 0.48, "share_of_its_oxygens_on_Hf": 0.59}}, "Si_O_Si_bridges": 41, "oxygens_on_one_Si": 14, "O_O_bonds": 0}, "structure_from_the_learned_potentials": {"cell_angstrom": [10.5, 10.5, 29.0], "elements": "Si O O Si Si O O O O Si O O O Si O Si O Si O O O O Si O Si Si Si Si O O Si O O O Si Si Si Si O O O O Si O O O Si O O O O O O O O Si O O O O O O O O O Si O Si O Si O Si O O O Hf O O Hf O Hf Hf Hf O O Hf Hf O Hf O O O Hf O Hf O O O O O Hf Hf O O Hf O Hf O O O O O O Hf Hf O O Hf O O O O O Hf O Hf O O O Hf O Hf O O O Hf Hf O O Hf O O O O Zr Zr Na O O O O Zr O O Na Zr O O O O Zr O O Zr O", "tags": "011110101110101011011100011100110011010010000101001111111101111000100001212211212121211222211211112122212211112111122122121122222212211212112121111111111111111111111", "positions_angstrom": [[6.169, 8.598, 8.396], [0.95, 2.671, 11.482], [9.582, 3.106, 9.72], [9.375, 10.063, 10.81], [8.467, 3.372, 13.481], [3.147, 6.063, 6.636], [5.561, 5.476, 10.682], [7.966, 6.501, 5.893], [5.551, 8.042, 9.814], [8.793, 7.968, 14.322], [9.289, 4.046, 12.194], [3.481, 0.656, 8.056], [4.476, 5.133, 13.122], [1.668, 5.991, 7.326], [7.983, 6.618, 14.868], [1.436, 3.488, 6.027], [7.796, 9.22, 14.348], [1.299, 1.191, 12.07], [7.749, 8.847, 8.587], [1.267, 3.979, 13.933], [5.046, 1.208, 10.066], [1.308, 7.392, 11.343], [9.06, 3.06, 6.373], [9.16, 4.525, 7.017], [2.323, 1.757, 8.244], [10.362, 3.738, 11.03], [4.298, 4.896, 11.556], [1.654, 6.179, 10.352], [2.502, 4.258, 5.014], [5.231, 5.897, 5.236], [8.662, 7.745, 9.347], [3.327, 10.252, 17.639], [0.892, 1.212, 8.765], [1.892, 6.64, 8.806], [6.231, 6.992, 10.878], [1.324, 5.31, 14.845], [6.396, 6.218, 6.38], [0.72, 7.668, 12.82], [6.425, 4.864, 7.317], [9.197, 1.808, 7.406], [9.052, 3.577, 14.962], [5.918, 7.503, 7.236], [6.14, 3.351, 6.74], [2.119, 2.193, 6.691], [5.834, 2.175, 7.81], [2.957, 2.708, 9.416], [3.899, 4.96, 5.664], [6.163, 7.303, 12.436], [10.445, 3.09, 5.432], [4.702, 3.563, 5.991], [1.388, 6.578, 13.864], [0.178, 0.157, 11.57], [0.443, 5.12, 10.468], [2.984, 5.453, 10.868], [4.301, 3.244, 11.571], [3.761, 1.99, 10.678], [2.791, 0.958, 11.453], [9.009, 0.597, 9.628], [7.493, 2.953, 5.858], [7.768, 7.831, 17.828], [7.768, 6.783, 10.331], [9.752, 8.612, 10.151], [1.407, 1.36, 13.675], [9.209, 6.753, 8.224], [0.376, 6.528, 6.406], [5.028, 0.92, 8.474], [9.58, 7.574, 12.94], [9.854, 1.72, 8.889], [5.696, 10.062, 7.974], [9.309, 6.097, 6.776], [1.32, 4.409, 7.387], [1.818, 2.605, 14.632], [7.491, 10.165, 22.168], [1.846, 6.438, 19.701], [2.237, 2.43, 23.934], [5.742, 3.801, 22.458], [0.152, 5.474, 15.977], [2.59, 5.116, 15.87], [3.993, 6.384, 23.561], [0.49, 4.302, 18.272], [2.241, 3.8, 22.461], [1.897, 1.156, 17.614], [9.24, 9.051, 22.461], [6.037, 10.082, 16.938], [5.744, 5.239, 23.985], [7.301, 7.866, 19.778], [0.478, 3.043, 19.868], [7.49, 7.639, 21.977], [0.493, 6.386, 23.561], [0.488, 7.638, 21.977], [9.241, 7.681, 23.934], [3.307, 2.709, 17.688], [8.927, 6.604, 16.822], [5.743, 10.489, 23.984], [6.343, 1.513, 17.281], [8.318, 4.784, 17.588], [9.098, 3.662, 20.284], [2.635, 1.143, 19.654], [2.238, 7.679, 23.936], [10.465, 7.18, 18.039], [2.24, 9.05, 22.462], [7.493, 6.386, 23.56], [3.986, 7.638, 21.978], [8.027, 9.93, 11.66], [0.491, 1.137, 23.559], [0.491, 10.164, 22.171], [10.394, 7.127, 20.036], [3.699, 5.49, 18.277], [2.615, 8.802, 20.36], [1.062, 2.479, 16.067], [0.487, 2.388, 21.975], [6.149, 1.862, 15.325], [5.538, 1.21, 12.831], [4.515, 8.863, 16.516], [7.316, 4.602, 19.485], [9.241, 10.489, 23.984], [3.984, 2.388, 21.975], [4.257, 4.247, 16.795], [0.493, 4.915, 22.171], [2.242, 10.488, 23.985], [5.286, 1.145, 19.178], [5.738, 2.431, 23.93], [2.335, 3.699, 20.361], [3.85, 6.935, 19.892], [2.244, 5.238, 23.986], [3.992, 1.137, 23.559], [9.238, 2.431, 23.93], [3.991, 4.914, 22.171], [5.739, 7.68, 23.932], [9.241, 3.802, 22.459], [6.045, 6.253, 19.756], [7.492, 1.137, 23.557], [3.99, 10.164, 22.171], [9.215, 8.738, 20.276], [4.36, 8.145, 18.478], [5.74, 9.052, 22.46], [4.106, 2.719, 19.656], [7.487, 2.39, 21.974], [2.336, 7.643, 16.642], [3.985, 10.03, 19.522], [9.242, 5.239, 23.984], [8.661, 6.186, 19.957], [7.492, 4.916, 22.169], [5.731, 9.033, 20.369], [6.003, 6.16, 14.193], [7.202, 0.288, 13.234], [9.095, 9.966, 17.121], [8.465, 1.772, 13.206], [1.156, 9.068, 13.407], [9.842, 8.132, 15.561], [6.98, 4.005, 13.222], [1.574, 9.023, 15.392], [0.148, 1.722, 18.487], [5.571, 4.528, 15.359], [7.489, 4.233, 10.449], [1.685, 6.011, 17.642], [3.422, 2.73, 14.85], [5.196, 7.296, 15.472], [5.797, 3.495, 17.978], [0.784, 10.371, 16.558], [5.251, 2.898, 13.891], [8.275, 1.827, 17.324], [5.731, 3.722, 20.419], [9.66, 3.245, 16.87], [3.413, 9.633, 15.091]]}, "structure_after_r2SCAN": {"cell_angstrom": [10.5, 10.5, 29.0], "elements": "Si O O Si Si O O O O Si O O O Si O Si O Si O O O O Si O Si Si Si Si O O Si O O O Si Si Si Si O O O O Si O O O Si O O O O O O O O Si O O O O O O O O O Si O Si O Si O Si O O O Hf O O Hf O Hf Hf Hf O O Hf Hf O Hf O O O Hf O Hf O O O O O Hf Hf O O Hf O Hf O O O O O O Hf Hf O O Hf O O O O O Hf O Hf O O O Hf O Hf O O O Hf Hf O O Hf O O O O Zr Zr Na O O O O Zr O O Na Zr O O O O Zr O O Zr O", "tags": "011110101110101011011100011100110011010010000101001111111101111000100001212211212121211222211211112122212211112111122122121122222212211212112121111111111111111111111", "positions_angstrom": [[6.169, 8.598, 8.396], [1.034, 2.674, 11.472], [9.632, 3.109, 9.738], [9.438, 10.074, 10.825], [8.653, 3.446, 13.545], [3.147, 6.063, 6.636], [5.638, 5.501, 10.7], [7.966, 6.501, 5.893], [5.572, 8.045, 9.82], [8.987, 8.069, 14.388], [9.446, 4.107, 12.228], [3.481, 0.656, 8.056], [4.632, 5.145, 13.146], [1.668, 5.991, 7.326], [8.172, 6.725, 14.932], [1.436, 3.488, 6.027], [7.977, 9.309, 14.409], [1.362, 1.202, 12.097], [7.749, 8.847, 8.587], [1.457, 4.084, 13.96], [5.052, 1.22, 10.06], [1.384, 7.422, 11.353], [9.06, 3.06, 6.373], [9.16, 4.525, 7.017], [2.323, 1.757, 8.244], [10.454, 3.744, 11.024], [4.378, 4.931, 11.586], [1.725, 6.205, 10.369], [2.502, 4.258, 5.014], [5.231, 5.897, 5.236], [8.69, 7.768, 9.343], [3.581, 10.384, 17.69], [0.892, 1.212, 8.765], [1.892, 6.64, 8.806], [6.28, 7.025, 10.892], [1.552, 5.398, 14.898], [6.396, 6.218, 6.38], [0.909, 7.747, 12.862], [6.425, 4.864, 7.317], [9.197, 1.808, 7.406], [9.252, 3.684, 15.014], [5.918, 7.503, 7.236], [6.14, 3.351, 6.74], [2.119, 2.193, 6.691], [5.834, 2.175, 7.81], [2.967, 2.716, 9.404], [3.899, 4.96, 5.664], [6.228, 7.351, 12.447], [10.445, 3.09, 5.432], [4.702, 3.563, 5.991], [1.595, 6.673, 13.913], [0.254, 0.162, 11.568], [0.548, 5.113, 10.452], [3.075, 5.527, 10.9], [4.347, 3.286, 11.541], [3.787, 2.026, 10.678], [2.86, 0.982, 11.489], [9.028, 0.599, 9.645], [7.493, 2.953, 5.858], [8.055, 7.993, 17.896], [7.818, 6.826, 10.358], [9.794, 8.637, 10.124], [1.43, 1.431, 13.697], [9.209, 6.753, 8.224], [0.376, 6.528, 6.406], [5.028, 0.92, 8.474], [9.772, 7.681, 13.005], [9.854, 1.72, 8.889], [5.696, 10.062, 7.974], [9.309, 6.097, 6.776], [1.32, 4.409, 7.387], [1.953, 2.668, 14.617], [7.792, 10.331, 22.227], [2.133, 6.623, 19.733], [2.538, 2.596, 23.993], [6.042, 3.967, 22.517], [0.381, 5.575, 16.029], [2.83, 5.205, 15.912], [4.294, 6.551, 23.62], [0.79, 4.426, 18.324], [2.541, 3.966, 22.52], [2.168, 1.302, 17.637], [9.541, 9.218, 22.52], [6.259, 10.218, 16.979], [6.044, 5.406, 24.044], [7.595, 8.032, 19.851], [0.786, 3.158, 19.922], [7.79, 7.806, 22.036], [0.794, 6.552, 23.62], [0.789, 7.804, 22.036], [9.541, 7.847, 23.993], [3.591, 2.846, 17.693], [9.171, 6.744, 16.886], [6.043, 10.656, 24.043], [6.588, 1.646, 17.323], [8.597, 4.924, 17.683], [9.417, 3.813, 20.337], [2.893, 1.318, 19.683], [2.538, 7.846, 23.995], [10.727, 7.296, 18.081], [2.541, 9.216, 22.521], [7.793, 6.552, 23.619], [4.286, 7.804, 22.037], [8.125, 9.958, 11.724], [0.792, 1.303, 23.618], [0.791, 10.33, 22.23], [10.694, 7.315, 20.089], [3.977, 5.636, 18.366], [2.908, 8.967, 20.422], [1.269, 2.593, 16.091], [0.788, 2.554, 22.034], [6.341, 1.982, 15.364], [5.76, 1.337, 12.831], [4.744, 8.988, 16.564], [7.642, 4.763, 19.594], [9.541, 10.656, 24.043], [4.285, 2.554, 22.034], [4.532, 4.422, 16.9], [0.793, 5.082, 22.23], [2.542, 10.655, 24.044], [5.548, 1.306, 19.23], [6.039, 2.597, 23.989], [2.627, 3.864, 20.413], [4.147, 7.103, 19.963], [2.544, 5.404, 24.045], [4.292, 1.303, 23.618], [9.539, 2.597, 23.989], [4.292, 5.081, 22.23], [6.039, 7.847, 23.991], [9.542, 3.968, 22.518], [6.353, 6.414, 19.818], [7.792, 1.304, 23.616], [4.291, 10.33, 22.23], [9.515, 8.912, 20.321], [4.639, 8.29, 18.529], [6.041, 9.218, 22.519], [4.389, 2.892, 19.71], [7.787, 2.556, 22.033], [2.594, 7.775, 16.677], [4.266, 10.191, 19.566], [9.543, 5.406, 24.043], [8.97, 6.354, 20.042], [7.792, 5.083, 22.228], [6.016, 9.189, 20.417], [6.187, 6.245, 14.227], [7.381, 0.387, 13.305], [9.39, 10.118, 17.242], [8.68, 1.844, 13.266], [1.406, 9.15, 13.398], [10.067, 8.247, 15.6], [7.168, 4.074, 13.255], [1.813, 9.131, 15.404], [0.412, 1.871, 18.51], [5.746, 4.623, 15.365], [7.569, 4.276, 10.747], [1.947, 6.145, 17.698], [3.558, 2.688, 14.752], [5.405, 7.39, 15.516], [6.056, 3.63, 18.014], [1.068, 10.488, 16.588], [5.398, 2.974, 13.929], [8.519, 1.956, 17.349], [6.023, 3.887, 20.467], [9.91, 3.378, 16.933], [3.642, 9.765, 15.129]]}, "run_times": ["melt and quench of 2 cells with the learned potential PET-MAD, 64 runs (165 atoms): 2,110 to 6,546 s each on 4 vCPUs (AMD EPYC, Intel Xeon).", "r²SCAN relaxation, 128 runs (165 atoms): 109 to 1,124 s each on 16 vCPUs (AMD EPYC, Intel Xeon).", "HSE06 single point, 4 runs (165 atoms): 453 to 757 s each on 16 vCPUs (AMD EPYC)."]}